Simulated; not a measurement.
{"formula": "Ag2PdBr4", "space_group": "Cmce", "property": "band gap", "method": {"name": "HSE06, without phonons or spin–orbit coupling, but for the values that name the coupling", "program": "dft", "known_error": "In our tests on nine compounds of Pd, Pt or Ir without moments, none an oxide, fluoride or chloride, HSE06 missed the measured gap by 0.3 eV on average, either way."}, "notes": ["HSE06's band edges were sought on its k-mesh, at points where the ground state's bands lie at or near their edges, and where its own levels pointed to a narrower gap. So a place that symmetry doesn't fix is usually taken from those bands, and is only rough.", "Coordinates of k are in the reciprocal axes of the conventional cell."], "values": {"band_gap_eV": 1.65, "gap_type": "indirect", "valence_top_at": "Γ", "conduction_bottom_at": "near k = (0, 0.57, 0)", "least_direct_gap_eV": 1.82, "least_direct_gap_at": "zone-boundary point k = (1, 0, 0)", "band_gap_with_spin_orbit_eV": 1.64}, "structure": {"cell": {"a": 10.715, "b": 8.251, "c": 8.186}, "sites": [["Ag", "8e", 0.25, 0.232, 0.25], ["Pd", "4a", 0, 0, 0], ["Br", "8d", 0.2298, 0, 0], ["Br", "8f", 0, 0.2013, 0.7783]], "relaxed_in": "r²SCAN+rVV10", "starting_structure": "a calculated one from the Open Quantum Materials Database"}, "ground_state": {"method": "r²SCAN+rVV10", "program": "dft", "energy_above_hull_meV_per_atom": 15, "band_gap_eV": 0.7, "magnetic_order": "none"}, "notes_on_the_results": {"notes": ["The gap with spin–orbit coupling is HSE06's, less the 0.01 eV that the coupling takes from the gap in r²SCAN on this structure."]}, "run_times": {"this_property": ["HSE06 single point with band energies (14 atoms, 48 k-points, bands at 10 k-points): 59 s on 16 vCPUs (Intel Xeon).", "r²SCAN single point, 2 runs (14 atoms): 13 s (32 k-points) and 29 s (128 k-points) on 4 vCPUs (Intel Xeon).", "r²SCAN single point with band energies, 2 runs (14 atoms, 60 k-points): 15 s (bands at 77 k-points) and 16 s (bands at 42 k-points) on 16 vCPUs (Intel Xeon).", "r²SCAN single point with band energies (14 atoms, 60 k-points, bands at 10 k-points): 29 s on 4 vCPUs (Intel Xeon).", "r²SCAN+SOC single point with band energies (14 atoms, 48 k-points, with a search for the band edges over many further k-points): 27 s on 16 vCPUs (Intel Xeon).", "Together these used 36 vCPU-minutes.", "Of these, the runs added for a study of the band edges with spin–orbit coupling (methods run: r²SCAN, r²SCAN+SOC) used 20 vCPU-minutes.", "A calculation may also rest on runs that weren't added for it."]}}